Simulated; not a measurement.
{"formula": "Tl2CrO4", "space_group": "Pnma", "property": "effective masses", "method": {"name": "r²SCAN without spin–orbit coupling or phonons, as the bare bands' conductivity masses, averaged over each edge's carriers at 300 K", "program": "The DFT code and BoltzTraP2 26.3.1"}, "notes": ["A carrier's mass is the harmonic mean over directions.", "The distance to the next band is the least at one k-point, among the states within 0.1 eV of the edge.", "Spin–orbit coupling on its heavy atoms can change the masses markedly.", "Coordinates of k are in the reciprocal axes of the conventional cell.", "The remaining notes are on the crystal's structure and ground state.", "In a chromate or an alkali metal's vanadate, the gap in r²SCAN can be too wide, as four were by 15 to 23% in our tests."], "caution": "Some of these results are doubtful; see the notes after them.", "values": {"electron_mass_mₑ": 3.5, "electron_masses_by_direction_mₑ": {"along b": 1.9, "along a": 4.1, "along c": 12}, "electron_density_of_states_mass_mₑ": 5.3, "effective_density_of_conduction_states_at_300_K_per_cm3": 3e+20, "conduction_bottom_at": "zone-boundary point k = (0.5, 0, 0)", "distance_to_the_next_conduction_band_eV": 0.0, "hole_mass_mₑ": 1.8, "hole_masses_by_direction_mₑ": {"along b": 0.95, "along a": 1.9, "along c": 9.6}, "hole_density_of_states_mass_mₑ": 3.2, "effective_density_of_valence_states_at_300_K_per_cm3": 1.4e+20, "valence_top_at": "zone-boundary point k = (0, 0.5, 0)", "distance_to_the_next_valence_band_eV": 0.0}, "structure": {"cell": {"a": 7.933, "b": 5.864, "c": 10.812}, "sites": [["Tl", "4c", 0.0071, 0.25, 0.211], ["Tl", "4c", 0.3226, 0.25, 0.9244], ["Cr", "4c", 0.2846, 0.25, 0.5757], ["O", "4c", 0.2289, 0.25, 0.4283], ["O", "4c", 0.491, 0.25, 0.5861], ["O", "8d", 0.2086, 0.018, 0.6407]], "relaxed_in": "r²SCAN", "starting_structure": "a measured one from the Crystallography Open Database"}, "ground_state": {"method": "r²SCAN", "program": "dft", "energy_above_hull_meV_per_atom": 0, "magnetic_order": "none"}, "notes_on_the_results": {"notes": ["Two bands meet at the conduction bottom, to within 5 meV.", "Two bands meet at the valence top, to within 5 meV."], "on_the_method": {"known_error": "We have no test on bands as narrow as its electrons', whose masses depend strongly on the functional, and whose real carriers often hop as small polarons, while in our tests the holes' masses of nine semiconductors were 13% off HSE06's."}}, "run_times": {"this_property": ["r²SCAN single point with band energies, 5 runs (28 atoms, 24 k-points): from 10 s (bands at 28 k-points) to 56 s (bands at 320 k-points) on 16 vCPUs (AMD EPYC), summing to 3.0 min.", "r²SCAN single point with band energies, 2 runs (28 atoms, 24 k-points): 14 s (bands at 2 k-points) and 19 s (bands at 9 k-points) on 4 vCPUs (AMD EPYC).", "BoltzTraP2, band interpolation and Boltzmann transport (28 atoms, 12 bands, 428 irreducible k-points): 17 s on 4 vCPUs (AMD EPYC).", "Together these used 52 vCPU-minutes."]}}